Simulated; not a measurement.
{"formula": "La2MgZn4Ge3", "space_group": "P-4m2", "property": "optical response and colour of a metal", "method": {"name": "r²SCAN", "program": "dft", "known_error": "In our tests on 21 metals, its reflectance near 633 nm missed the measured one by 4 percentage points in the median, but by 19 to 28 in copper, TiN and AuAl₂, and in an earlier test by 38 in VN."}, "notes": ["The spectrum is that of independent particles, without local fields or spin–orbit coupling. The free electrons' damping isn't calculated, but taken as 0.1 eV. The transitions between bands are smeared by 0.1 eV, and their lifetimes, which would smooth peaks and dips, are left out.", "A reflectance is a flat surface's at normal incidence, and the colour is that of its mirror reflection in daylight. They and ε are means over polarisations. The film is free-standing and has that mean ε, and the sunlight is AM1.5G. The sphere is far smaller than the wavelength, and a value for a range is a mean over photon energy. The dip is the lowest clear local minimum from 390 to 750 nm, and its place is only rough.", "r²SCAN misplaces the f levels of La, so the transitions from or to them are unreliable.", "The lowest plasmon is taken as the first energy at which ε₁ rises through zero with an ε₂ under 2, or under 5 if that zero is sharp. The strongest peak of energy loss can lie far higher. Over 8 eV ε₁ often grazes zero, so the plasmon can be many eV wide, and another zero could have counted. Its energy hasn't been tested against measurement."], "structure": {"cell": {"a": 4.295, "c": 10.844}, "sites": [["La", "2g", 0, 0.5, 0.2584], ["Mg", "1a", 0, 0, 0], ["Zn", "1c", 0.5, 0.5, 0.5], ["Zn", "1d", 0, 0, 0.5], ["Zn", "2g", 0, 0.5, 0.8601], ["Ge", "1b", 0.5, 0.5, 0], ["Ge", "2g", 0, 0.5, 0.6323]], "relaxed_in": "r²SCAN", "starting_structure": "a calculated one from the Alexandria database"}, "values": {"unscreened_plasma_energy_of_free_electrons_eV": 2.95, "least_unscreened_plasma_energy_over_polarisations_eV": 2.61, "polarisation_of_plasmon_and_onset": "across c", "lowest_plasmon_eV": 13.61, "interband_onset_eV": null, "reflectance_percent": {"450 nm": 54, "550 nm": 55, "633 nm": 51, "650 nm": 51}, "permittivity_at_633_nm": {"ε1": 7.2, "ε2": 22}, "dip_in_reflectance": {"wavelength_nm": 650, "reflectance_percent": 51}, "interband_ε2": {"0.5 eV": 58, "0.75 eV": 38, "1 eV": 36, "1.25 eV": 29, "1.5 eV": 24, "2 eV": 22, "3 eV": 22, "5 eV": 7.3}, "colour_CIELAB": {"L*": 78, "a*": -1, "b*": -1, "C*": 1}, "sunlight_absorbed_by_an_opaque_piece_percent": 44, "daylight_through_a_10_nm_film_percent": 19, "width_of_hyperbolic_range_eV": 0.0, "absorption_of_a_small_sphere_in_water_um2_per_um3": {"400 to 700 nm": 11, "700 to 1350 nm": 5.0}, "mean_interband_ε2_from_800_to_2500_nm": 35}, "ground_state": {"method": "r²SCAN", "program": "dft", "energy_above_hull_meV_per_atom": 70, "magnetic_order": "none"}, "notes_on_the_results": {"notes": ["The free electrons' plasma energy is 2.95 eV (3.1 across c and 2.6 along c). The plasmon is given for light polarised across c, where the crystal conducts best. That polarisation's ε₁ first rises through zero at 0.71 eV, but with an ε₂ of 42 that is too damped to count as a plasmon. The lowest zero that is sharp, or has little loss, is the plasmon at 13.61 eV.", "For light polarised across c, the ε₂ of the transitions between bands is already over 1 at 0.3 eV, the lowest energy that is looked at, so no onset is given. A clear window, in which it stays under 1 just above the plasmon, is looked for only where the plasmon lies under 5 eV.", "At 633 nm, depending on the polarisation, it reflects 50% across c and 54% along c, a contrast of 5 points by the unrounded values.", "The absorption of a small sphere of it in water has no strong, clear peak between 0.5 and 5 eV, but rises to 72 μm² per μm³ by 5 eV. The sphere's plasmon needs ε₁ near −3.5 and a small ε₂.", "From 0.33 eV to 0.71 eV, ε₁ is negative for one polarisation and positive for another, and that is the widest of several such stretches. But to count as hyperbolic it has to be larger in size than ε₂ in both, and no such range is 0.05 eV wide. Within that stretch it comes nearest at 0.46 eV, where ε is −22 + 72i across c and 9.8 + 67i along c."]}, "run_times": {"this_property": ["r²SCAN single point with independent-particle optics (10 atoms, 294 k-points, 147-point k-mesh for the optics, 145 bands, k·p interpolation between the k-points): 87 s on 4 vCPUs (AMD EPYC)."]}}